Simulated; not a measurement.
{"formula": "LaMnCuP2", "space_group": "I-4m2", "property": "magnetic ground state among collinear orders", "method": {"name": "r²SCAN", "program": "dft", "known_error": "On metals of V to Ni other than oxides and halides in our tests, it told rightly whether a magnet has a net moment or is an antiferromagnet in 82 of 96, made strong magnets' net moments 14% too large on average, and gave moments to 13 of 22 that have no magnetic order. Its competing phases and elements may have used any of our builds. Put on one zero, their energies agreed within 0.13 meV per atom in nine of ten, but about one magnetic run in fifty ended in another state."}, "notes": ["The moments are spins alone, and a site's is that within a sphere whose radius is about 0.4 of its atom's shortest bond.", "Plain r²SCAN's moments in the antiferromagnetic metals that we tested were about right where the measured ones are large, but 1 to 2 μB too high where those are about 2 μB or less. Plain r²SCAN also gives moments, small or large, to many metals that have no magnetic order."], "caution": "Some of these results are doubtful; see the notes after them.", "values": {"magnetic_order": "antiferromagnetic", "kind_of_order_is_decided_in_this_method": true, "net_moment_μB_per_formula_unit": 0.0, "site_moments_μB": {"Mn": [3.45, -3.45]}, "list_of_orders": [{"order": "the ground state's order (spins opposed in all of the Mn–Mn pairs at 3.89 Å and half at 6.56 Å)", "energy_meV_per_magnetic_atom": -173}, {"order": "spins opposed in half of the Mn–Mn pairs at 3.89 Å and half at 6.56 Å", "energy_meV_per_magnetic_atom": -97}, {"order": "spins opposed in none of the Mn–Mn pairs at 3.89 Å and all at 6.56 Å", "energy_meV_per_magnetic_atom": -54}, {"order": "parallel spins", "energy_meV_per_magnetic_atom": 0}]}, "structure": {"cell": {"a": 3.873, "c": 11.967}, "sites": [["La", "2a", 0, 0, 0], ["Mn", "2c", 0, 0.5, 0.25], ["Cu", "2d", 0, 0.5, 0.75], ["P", "4e", 0, 0, 0.3657]], "relaxed_in": "r²SCAN", "starting_structure": "a calculated one from the Alexandria database"}, "ground_state": {"method": "r²SCAN", "program": "dft", "energy_above_hull_meV_per_atom": 0}, "notes_on_the_results": {"notes": ["By their coarse meshes of k-points, the list's energies can be several meV off.", "Spins are opposed in all of the Mn–Mn pairs at 3.87 Å and in none at 5.48 Å. The spins form alternating (110) layers, 2.7 Å apart.", "This is the lowest state found from four collinear starts. The list's distances and energies, per Mn, are from rougher runs with fewer k-points, on the structure relaxed from parallel spins. With the two compared states relaxed and with the full k-points, this state lies 175 meV per Mn below parallel spins."]}}